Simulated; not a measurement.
{"formula": "C8H15N5O8", "space_group": "P-1", "property": "Bader charges", "method": {"name": "r²SCAN+rVV10, with Bader's analysis of the density", "program": "our DFT code", "known_error": "In our tests on over 100 crystals, our DFT code's and VASP's mean charges of an element differed by 0.01 e in the median, and by about 0.3 e at most, in perchlorates, where our DFT code's match a calculation with all the electrons."}, "notes": ["Sites are numbered by element in the order of the structure's list, and are given only where an element's atoms differ by 0.05 e or more.", "A Bader charge is not an oxidation state: in a salt it's usually smaller, and in an alloy it also counts how the atoms share the space.", "Our own script averages the atoms' charges, and gives any maximum of the density on a bond between two like atoms of a non-metal or metalloid to those atoms.", "The remaining notes are on the crystal's structure and ground state.", "In a crystal of molecules, the gap in r²SCAN+rVV10 was typically 35 to 45% narrower than by G₀W₀ in our tests."], "structure": {"cell": {"a": 5.063, "b": 10.043, "c": 12.134, "alpha": 98.04, "beta": 97.2, "gamma": 100.46}, "sites": [["C", "2i", 0.0741, 0.0871, 0.2354], ["C", "2i", 0.0949, 0.7217, 0.1157], ["C", "2i", 0.0989, 0.4148, 0.2741], ["C", "2i", 0.0942, 0.8149, 0.4293], ["C", "2i", 0.2024, 0.7919, 0.2378], ["C", "2i", 0.3134, 0.1421, 0.1764], ["C", "2i", 0.3658, 0.8165, 0.4983], ["C", "2i", 0.3685, 0.4928, 0.2459], ["H", "2i", 0.0691, 0.2358, 0.5314], ["H", "2i", 0.1188, 0.3274, 0.7139], ["H", "2i", 0.0747, 0.9217, 0.4298], ["H", "2i", 0.1264, 0.018, 0.9175], ["H", "2i", 0.1802, 0.7259, 0.9577], ["H", "2i", 0.2352, 0.6364, 0.5622], ["H", "2i", 0.2464, 0.4292, 0.0756], ["H", "2i", 0.2967, 0.0401, 0.801], ["H", "2i", 0.3209, 0.731, 0.7829], ["H", "2i", 0.403, 0.6121, 0.451], ["H", "2i", 0.4067, 0.8426, 0.0626], ["H", "2i", 0.3839, 0.8836, 0.5787], ["H", "2i", 0.4273, 0.4682, 0.8817], ["H", "2i", 0.4291, 0.3105, 0.422], ["H", "2i", 0.4669, 0.146, 0.5448], ["O", "2i", 0.0687, 0.656, 0.8092], ["O", "2i", 0.073, 0.4266, 0.375], ["O", "2i", 0.0832, 0.121, 0.3373], ["O", "2i", 0.1145, 0.3684, 0.9084], ["O", "2i", 0.3132, 0.11, 0.0755], ["O", "2i", 0.4077, 0.8847, 0.2606], ["O", "2i", 0.454, 0.4391, 0.6766], ["O", "2i", 0.4933, 0.7761, 0.7517], ["N", "2i", 0.0538, 0.7462, 0.3127], ["N", "2i", 0.1307, 0.9985, 0.8336], ["N", "2i", 0.2415, 0.7664, 0.0406], ["N", "2i", 0.394, 0.6785, 0.5233], ["N", "2i", 0.3959, 0.4818, 0.1383]], "relaxed_in": "r²SCAN+rVV10", "starting_structure": "a measured one from the Crystallography Open Database"}, "values": {"mean_charges_e": {"C": 1.31, "H": 0.4, "O": -1.25, "N": -1.29}, "charges_of_unlike_sites_e": {"C1": 1.61, "C2": 1.59, "C3": 1.77, "C4": 0.37, "C5": 1.56, "C6": 1.73, "C7": 0.31, "C8": 1.55, "H1": 0.07, "H2": 0.5, "H3": 0.08, "H4": 0.49, "H5": 0.51, "H6": 0.51, "H7": 0.5, "H8": 0.51, "H9": 0.67, "H10": 0.51, "H11": 0.47, "H12": 0.1, "H13": 0.51, "H14": 0.48, "H15": 0.07, "N1": -1.31, "N2": -1.34, "N3": -1.32, "N4": -1.14, "N5": -1.34}, "mean_basin_volumes_Å3": {"C": 5.5, "H": 3.3, "O": 16.2, "N": 14.6}}, "ground_state": {"method": "r²SCAN+rVV10", "program": "our DFT code", "energy_above_hull_meV_per_atom": 106, "magnetic_order": "none"}, "run_times": {"this_property": ["Our DFT code, r²SCAN+rVV10 single point with Bader charges (72 atoms, 81 k-points): 46 s on 16 vCPUs (AMD EPYC)."]}}